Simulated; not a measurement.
{"formula": "AcHI2", "space_group": "R3m", "property": "relaxed structure and formation energy", "method": {"name": "r²SCAN+rVV10", "program": "our DFT code", "known_error": "On layered crystals in our tests, it missed measured formation enthalpies by 0.08 eV per atom and volumes by 1.9% on average."}, "notes": ["A learned potential took the relaxation's first steps, and DFT finished it. No distortion of lower symmetry was looked for, except any that an order of spins or orbitals brings, so the crystal may be unstable against one.", "The values with spin–orbit coupling rest on a further run, with no atom moved. All the others leave it out. In our tests on six compounds, our DFT code and VASP differed by 0.01 eV per atom on average in the coupling's effect on the formation energy.", "The hull is built from a list of measured and predicted phases of these elements, in the same method. Most of those were relaxed by a learned potential and then loosely by DFT, which in a few left the potential's cell as it was.", "The formation energy leaves out zero-point energy, which matters with so much hydrogen.", "A label such as I1 counts that element's sites, in the structure's order.", "The formation energy is relative to fcc Ac, H₂ molecules and solid I₂.", "Our list of phases has no other structure of this formula, so none was compared.", "Actinium has no stable isotope, so this crystal is radioactive.", "The gap of a halide in r²SCAN+rVV10 is typically 25 to 35% too narrow, by our tests.", "With spin–orbit coupling a gap in r²SCAN+rVV10 is usually too narrow, so it needn't be nearer the real one than the gap without."], "structure": {"cell": {"a": 4.374, "c": 23.629}, "sites": [["Ac", "3a", 0, 0, 0], ["H", "3a", 0, 0, 0.3333], ["I", "3a", 0, 0, 0.5719], ["I", "3a", 0, 0, 0.7614]], "relaxed_in": "r²SCAN+rVV10", "before_relaxation": {"source": "a calculated one from the Alexandria database", "space_group": "R3m", "cell": {"a": 4.401, "c": 25.277}, "sites": [["Ac", "3a", 0, 0, 0], ["H", "3a", 0, 0, 0.3333], ["I", "3a", 0, 0, 0.5783], ["I", "3a", 0, 0, 0.7551]]}}, "values": {"formation_energy_eV_per_atom": -1.533, "energy_above_hull_meV_per_atom": 0, "cohesive_energy_eV_per_atom": 3.8, "band_gap_eV": 3.93, "gap_is_direct": true, "least_direct_gap_eV": 3.93, "density_g_per_cm3": 6.13, "volume_Å3_per_atom": 32.62, "magnetic_order": "none", "formation_energy_with_spin_orbit_eV_per_atom": -1.519, "band_gap_with_spin_orbit_eV": 3.79, "least_direct_gap_with_spin_orbit_eV": 3.79, "dimensions_of_bonding": 2, "is_polar": true, "nearest_neighbours_Å": {"Ac–H": 2.53, "Ac–I": 3.37}, "neighbours": {"Ac": "3 H at 2.53 Å and 6 I at 3.37 Å", "H": "3 Ac at 2.53 Å", "I1": "3 Ac at 3.37 Å", "I2": "3 Ac at 3.37 Å"}, "lowest_mixture_of_other_formulas": [{"formula": "AcI3", "space_group": "P6_3/m", "share_of_atoms": 0.5, "formation_energy_eV_per_atom": -1.845, "structure_is_by_analogy": true}, {"formula": "AcH2I", "space_group": "P-3m1", "share_of_atoms": 0.5, "formation_energy_eV_per_atom": -1.122, "structure_is_from": "Alexandria"}], "energy_above_that_mixture_meV_per_atom": -49}, "notes_on_the_results": {"notes": ["Through its 3 H and 6 I, Ac shares faces with 6 Ac.", "The strongest bonds, judged by their lengths, form layers, and the shortest contact between those is I–I at 4.23 Å.", "No moments survive from a start with parallel spins.", "The band gap is direct, at the zone-boundary point k = (0, 0, 1.5). Here k is in the reciprocal axes of the conventional cell."]}, "run_times": {"relaxation_and_ground_state": ["The learned potential PET-MAD, first guess at the structure, which DFT may not use (4 atoms): 13 s on 4 vCPUs (AMD EPYC).", "Our DFT code, r²SCAN+rVV10 single point, 2 runs (4 atoms): 16 s (49 k-points) and 31 s (81 k-points, spin-polarised) on 4 vCPUs.", "Our DFT code, r²SCAN+rVV10 relaxation, 2 runs (4 atoms): 34 s (338 k-points, 2 steps) and 63 s (81 k-points, 8 steps) on 4 vCPUs.", "Our DFT code, r²SCAN+rVV10 single point with band energies, 3 runs (4 atoms, 81 k-points): from 13 s (bands at 3 k-points) to 22 s (bands at 15 k-points) on 4 vCPUs, summing to 56 s.", "Our DFT code, r²SCAN+rVV10+SOC single point with band energies (4 atoms, 49 k-points, bands at 9 k-points): 29 s on 4 vCPUs (Intel Xeon).", "Our DFT code, r²SCAN+rVV10+SOC single point with band energies (4 atoms, 49 k-points, with a search for the band edges over many further k-points): 52 s on 16 vCPUs (AMD EPYC).", "Together these used 30 vCPU-minutes."]}}